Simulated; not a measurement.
{"formula": "YRh5InAs2", "space_group": "P4/mmm", "property": "relaxed structure and formation energy", "method": {"name": "r²SCAN", "program": "dft", "known_error": "On compounds other than oxides and halides in our tests, it missed measured formation enthalpies by 0.06 eV per atom and volumes by 1.6% on average. Its competing phases and elements may have used any of our builds. Put on one zero, their energies agreed within 0.13 meV per atom in nine of ten, but about one magnetic run in fifty ended in another state."}, "notes": ["A learned potential took the relaxation's first steps, and DFT finished it. No distortion of lower symmetry was looked for, except any that an order of spins or orbitals brings, so the crystal may be unstable against one.", "The hull is built from a list of measured and predicted phases of these elements, in the same method. Most of those were relaxed by a learned potential and then loosely by DFT, which in a few left the potential's cell as it was.", "In our tests the cohesive energies of 22 transition metals missed by 0.4 eV per atom on average, and a compound carries its elements' errors in proportion.", "The states at the Fermi level are averaged over about 0.1 eV.", "A label such as Rh1 counts that element's sites, in the structure's order.", "Our list of phases has no other structure of this formula, so none was compared."], "values": {"formation_energy_eV_per_atom": -0.692, "energy_above_hull_meV_per_atom": 53, "cohesive_energy_eV_per_atom": 5.08, "band_gap_eV": 0.0, "states_at_fermi_level_per_eV_per_atom": 0.54, "unenhanced_sommerfeld_coefficient_mJ_per_K2_per_mol_of_atoms": 1.27, "density_g_per_cm3": 9.75, "volume_Å3_per_atom": 16.43, "magnetic_order": "none", "dimensions_of_bonding": 3, "is_polar": false, "nearest_neighbours_Å": {"Rh–As": 2.37, "Rh–In": 2.81, "Rh–Rh": 2.81, "Y–Rh": 3.18}, "neighbours": {"Y": "8 Rh at 3.18 Å and 8 As at 3.19 Å", "Rh1": "8 Rh at 2.81 Å, 4 In at 2.93 Å and 2 As at 3.05 Å", "Rh2": "2 As at 2.37 Å (122° apart), 6 Rh (2 at 2.81 and 4 at 2.93 Å), 2 In at 2.81 Å and 2 Y at 3.18 Å", "In": "12 Rh (8 at 2.81 and 4 at 2.93 Å) [cuboctahedron]", "As": "5 Rh (4 at 2.37 and 1 at 3.05 Å), 1 As at 2.51 Å and 4 Y at 3.19 Å"}, "lowest_mixture_of_other_formulas": [{"formula": "Y3Rh7As4", "space_group": "C2/m", "share_of_atoms": 0.518, "formation_energy_eV_per_atom": -0.99, "structure_is_from": "Alexandria"}, {"formula": "Rh2As", "space_group": "Fm-3m", "share_of_atoms": 0.222, "formation_energy_eV_per_atom": -0.525, "structure_is_from": "the Materials Project"}, {"formula": "RhIn", "space_group": "Pm-3m", "share_of_atoms": 0.222, "formation_energy_eV_per_atom": -0.515, "structure_is_from": "the Materials Project"}, {"formula": "Rh", "share_of_atoms": 0.037}], "energy_above_that_mixture_meV_per_atom": 53}, "structure": {"cell": {"a": 4.144, "c": 8.614}, "sites": [["Y", "1a", 0, 0, 0], ["Rh", "1d", 0.5, 0.5, 0.5], ["Rh", "4i", 0, 0.5, 0.2801], ["In", "1b", 0, 0, 0.5], ["As", "2h", 0.5, 0.5, 0.1456]], "relaxed_in": "r²SCAN", "before_relaxation": {"source": "a calculated one from the Alexandria database", "space_group": "P4/mmm", "cell": {"a": 4.191, "c": 8.659}, "sites": [["Y", "1a", 0, 0, 0], ["Rh", "1d", 0.5, 0.5, 0.5], ["Rh", "4i", 0, 0.5, 0.2789], ["In", "1b", 0, 0, 0.5], ["As", "2h", 0.5, 0.5, 0.1459]]}}, "notes_on_the_results": {"notes": ["Through its 8 As, Y shares faces with 4 Y, and edges with 4 Y. That count leaves out Rh and In.", "The formation energy is relative to hcp Y (ferromagnetic in r²SCAN, unlike the real metal; the moments lower that metal by about 40 meV per Y atom), fcc Rh, tetragonal In and black As (not its usual form).", "No lower state came from starting with parallel or opposed spins."]}, "run_times": {"relaxation_and_ground_state": ["The learned potential PET-MAD, first guess at the structure, which DFT may not use (9 atoms): 14 s on 4 vCPUs (AMD EPYC).", "r²SCAN single point, 10 runs: from 7 s (9 atoms, 216 k-points, light settings) to 46 s (18 atoms, 128 k-points, spin-polarised, light settings) on 4 vCPUs (AMD EPYC), summing to 3.0 min.", "r²SCAN single point (18 atoms, 128 k-points, spin-polarised, light settings): 17 s on 16 vCPUs (AMD EPYC).", "r²SCAN relaxation (9 atoms, 294 k-points, 4 steps): 18 s on 4 vCPUs (AMD EPYC).", "r²SCAN single point with band energies (9 atoms, 294 k-points, bands at 160 k-points): 9 s on 16 vCPUs (AMD EPYC).", "Together these used 21 vCPU-minutes."]}}